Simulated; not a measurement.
{"step": "CH3C(C)C(CH2)CH3* → CH3C(CH2)C(C)CH2* + H*", "face": "Ru(10-15)", "about": "Part of a network of reactions for the thermal atomic layer deposition of Ru on itself. The slab was cut from the crystal at rev-vdW-DF2's lattice (a = 2.711, c = 4.276 Å), and is 7.2 Å thick, with its lowest 50% of atoms held. It has narrow (0001) terraces, between steps of both close-packed sorts. In rev-vdW-DF2's tests of this slab with Cl, CO and an adatom, a finer k-mesh than the energies' moved an energy of adsorption by up to 0.01 eV (0.6%), a wider cell (where the site was the same) by 0.01 eV (0.6%), and more held layers by 0.13 eV (7.0%), where the percentages are of those energies' mean size.", "method": "Plane-wave PAW DFT in our DFT code. rev-vdW-DF2 made the structures and vibrations, from starts that learned potentials proposed, and r²SCAN+rVV10, optB88-vdW and RPBE are single points on those structures. optB88-vdW is close kin to rev-vdW-DF2, so their agreement shows little, and RPBE has no dispersion, so it binds large fragments too weakly. A star marks what is adsorbed. Each fragment is alone in its cell on a clean face, where a film that grows is crowded and rough. Energies are electronic, with no zero-point energy unless they say so. The slab is Ru80, with its lowest 40 atoms held, in a cell of 1.35 nm² by 25 Å, with a dipole correction. Its k-mesh is 2×2 shifted for structures and 3×3 for energies, which are extrapolated from a Gaussian smearing of 0.2 eV. Each energy had a search for lower electronic states. rev-vdW-DF2's also tested for a magnet, and the other methods have spin only where it found one. Wavenumbers are with the slab held still, so by the reduced mass the stretch of a bond to one of its atoms is too low, by up to about half where that atom is much the lighter. Reactants and products are each at their lowest found, and apart, from runs that aren't among those timed here. Atoms count as bonded within 1.22 times the sum of their covalent radii plus 0.1 Å, and hollows of different stacking aren't told apart.", "search": "The learned potential PET-MAD began 18 scans and 40 guesses with the bonds half made, and refined the lowest, which it also tried at 24 other places. Another learned potential climbed from 32 copies of the lowest tops. DFT tried 3 of the lowest paths, and a lower one may exist. Moves between sites and conformers are taken to be faster than the step. One calculator jumped between all these structures, which is the likely cause of any warning on its trajectory's energy.", "known_errors": ["Against 15 barriers of small molecules on Ru, Rh, Ir and NiAl, derived from measurements (three are those of functionals that match molecular beams, one of them RPBE), the mean absolute error was 0.41 eV (46% of the mean size) in rev-vdW-DF2, 0.50 (55%) in r²SCAN+rVV10, 0.35 (39%) in optB88-vdW and 0.16 (18%) in RPBE. On average rev-vdW-DF2 put the 7 from the gas 0.56 eV (77%) too low, the 5 splittings on the surface 0.29 eV (31%) too low and the 3 recombinations 0.28 eV (22%) too high. In rev-vdW-DF2, 29 differences between them of over 0.2 eV (0.87 on average) were 58% off, and 86% had the right sign. So rev-vdW-DF2 missed our pass mark (0.2 eV and 25%, with differences under 50% off and 85% right in sign). RPBE met it. Trends between faces are barely tested. No measured case had a halogen, a precursor or a large ligand, or was on Mo or a silicide.", "A random 162 steps were searched again on PET-MAD alone, about three times as hard and from another seed. In rev-vdW-DF2 its top was over 0.1 eV lower (about 14% of a typical barrier) in 24, and that much higher in 11. Only 10 of the lower ones were converged saddles that lead to the products, and those were at most 0.5 eV lower.", "As a test of the program alone, VASP made r²SCAN+rVV10 single points on the same structures for 1099 steps of smaller fragments without spin. Its barriers differed from our DFT code's by a mean 0.004 eV (0.6% of their mean size), and by at most 0.03."], "outcome": "The top is a saddle that was converged on DFT's forces, with a negative curvature along its mode. DFT relaxations from its two sides gave the structures before and after it. Those could stop at 0.05 eV/Å, so either may be a shelf and no true minimum.", "top_above_the_reactants_eV": {"rev-vdW-DF2": 0.13, "r²SCAN+rVV10": 0.15, "optB88-vdW": 0.19, "RPBE": 0.12, "range": "0.07 eV, 47% of their mean size (0.06 eV without RPBE)"}, "reaction_energy_eV": {"rev-vdW-DF2": -0.45, "r²SCAN+rVV10": -0.47, "optB88-vdW": -0.44, "RPBE": -0.43, "range": "0.04 eV, 9% of their mean size (0.03 eV without RPBE)", "signs": "agree"}, "rates": {"about": "By transition-state theory, at kT/h over the highest in free energy of the top and the two sides, with no tunnelling, diffusion or count of equivalent paths. Where two fragments meet, a constant is per site, and is to be multiplied by both coverages. The adsorbate's atoms vibrate harmonically on a rigid slab, with imaginary modes and those under 50 cm⁻¹ raised to that, which understates the entropy of what is loosely bound.", "°C": [200, 300, 400], "forward": {"rev-vdW-DF2_zero_point_change_to_the_top_eV": -0.1, "rev-vdW-DF2_prefactor_over_the_top_at_300_°C_per_s": "3.2e+12", "log10_rate_constant_per_s": {"rev-vdW-DF2": [12.1, 12.2, 12.3], "r²SCAN+rVV10": [12.0, 12.1, 12.2], "optB88-vdW": [11.5, 11.7, 11.9], "RPBE": [12.3, 12.4, 12.4], "range": [0.8, 0.7, 0.5], "range_without_RPBE": [0.6, 0.5, 0.4]}}, "backward": {"rev-vdW-DF2_zero_point_change_to_the_top_eV": 0.01, "rev-vdW-DF2_prefactor_over_the_top_at_300_°C_per_s": "6.6e+12", "log10_rate_constant_per_s": {"rev-vdW-DF2": [6.5, 7.6, 8.4], "r²SCAN+rVV10": [6.2, 7.4, 8.2], "optB88-vdW": [5.9, 7.2, 8.0], "RPBE": [6.8, 7.9, 8.7], "range": [0.9, 0.7, 0.7], "range_without_RPBE": [0.6, 0.4, 0.4]}}}, "in_rev-vdW-DF2": {"apart": {"CH3C(C)C(CH2)CH3*": "C to 3 Ru; C to 1 Ru (×2); C to 2 Ru", "CH3C(CH2)C(C)CH2*": "C to 3 Ru; C to 2 Ru; C to 1 Ru (×3)", "H*": "H to 2 Ru"}, "along_the_path": {"before": {"eV_against_the_top_on_the_structures_mesh": -0.05, "parting_C3–H5_Å": 1.19, "bonded": "C to 3 Ru; C to 1 Ru (×4); H to 1 Ru"}, "top": {"eV_against_the_top_on_the_structures_mesh": 0.0, "parting_C3–H5_Å": 1.4, "bonded": "C to 3 Ru; C to 1 Ru (×4); H to 1 Ru"}, "after": {"eV_against_the_top_on_the_structures_mesh": -0.52, "parting_C3–H5_Å": 2.84, "bonded": "C to 3 Ru; C to 2 Ru (×2); C to 1 Ru (×2); H to 3 Ru"}}, "at_the_top": {"bonds_to_the_slab_Å": {"C1–Ru(s)": [2.04, 2.06, 2.08], "C2–Ru(s)": [2.35], "C3–Ru(s)": [2.3], "H5–Ru(s)": [1.77], "C7–Ru(s)": [2.15], "C8–Ru(s)": [2.27]}, "own_bonds_Å": {"C1–C2": 1.48, "C2–C3": 1.48, "C3–H5": 1.4, "C2–C7": 1.48, "C7–C8": 1.45, "C7–C11": 1.51}, "bader_charge_e": -0.82, "bader_charges_e": {"C1": -0.5, "C2": -0.09, "C3": -0.11, "C7": -0.1, "C8": -0.21, "C11": 0.03}, "work_function_eV": {"clean": 4.87, "with_it": 4.34}, "d_band_centre_of_the_bonded_atoms_when_clean_eV": -1.45, "largest_move_of_a_slab_atom_Å": 0.14, "wavenumbers_cm-1": "691i 88 124 182 210 226 314 339 349 392 414 437 476 523 547 641 690 727 865 913 929 977 1002 1048 1119 1139 1172 1271 1294 1354 1391 1395 1428 1448 1597 2913 2952 2980 2993 3024 3040 3070", "structure_Å": "C1 0.00 0.00 -0.01; C2 0.93 -0.06 1.14; C3 1.21 -1.39 1.71; H4 1.61 -1.40 2.73; H5 2.10 -2.31 1.13; H6 0.36 -2.08 1.59; C7 1.50 1.14 1.79; C8 1.05 2.48 1.48; H9 1.38 3.24 2.20; H10 0.04 2.62 1.11; C11 2.43 0.97 2.98; H12 3.15 0.15 2.84; H13 1.84 0.76 3.89; H14 3.00 1.89 3.15; Ru(s) 0.13 1.39 -1.49; Ru(s) 0.42 -1.38 -1.50; Ru(s) -1.95 -0.24 -0.62; Ru(s) 2.65 -1.12 -0.06; Ru(s) 2.44 1.61 -0.09"}}, "run_times": ["a search for a fragment's poses with the learned potential PET-MAD (94 atoms): 896 s on 16 vCPUs (AMD EPYC).", "a search for a step's saddles with the learned potential PET-MAD (94 atoms): 871 s on 16 vCPUs (AMD EPYC).", "rev-vdW-DF2 search for a saddle and its ends in our DFT code, with the learned potential PET-MAD choosing the steps, 2 runs (94 atoms): 933 to 1,343 s each on 16 vCPUs (Intel Xeon).", "rev-vdW-DF2 relaxation of a slab in our DFT code (80 atoms): 45 s on 16 vCPUs (AMD EPYC).", "rev-vdW-DF2 single point on a slab in our DFT code, with a search for lower electronic states, 3 runs (80 to 94 atoms): 31 to 1,040 s each on 16 vCPUs (AMD EPYC, Intel Xeon).", "r²SCAN+rVV10 single point on a slab in our DFT code, with a search for lower electronic states, 2 runs (80 to 94 atoms): 170 to 476 s each on 16 vCPUs (AMD EPYC, Intel Xeon).", "optB88-vdW single point on a slab in our DFT code, with a search for lower electronic states, 2 runs (80 to 94 atoms): 45 to 78 s each on 16 vCPUs (AMD EPYC).", "RPBE single point on a slab in our DFT code, with a search for lower electronic states, 2 runs (80 to 94 atoms): 39 to 83 s each on 16 vCPUs (AMD EPYC, Intel Xeon).", "searches for saddles and their ends with a learned potential, and not DFT (94 atoms): 22 s on one shared H100.", "rev-vdW-DF2 force constants of an adsorbate by finite differences in our DFT code, 3 runs (94 atoms): 669 to 1,793 s each on 16 vCPUs (AMD EPYC, Intel Xeon)."]}